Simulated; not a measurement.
{"formula": "Zn4Se3S", "space_group": "R3m", "property": "point defect", "of": {"defect": "Ni on Zn's site", "site": ["Zn", "3a", 0, 0, 0.2482]}, "method": {"name": "r²SCAN supercell at one k-point, searched from several starting structures in PBEsol, corrected for its size, and set against HSE06's band edges", "program": "VASP 6.6.1, with our DFT code for the band edges and the permittivity, and pydefect 0.10.1 for the correction", "known_error": "Twenty-nine levels of Ti to Cu, nearly all in tetrahedral semiconductors, were 0.2 eV from measured ones on average, but both in gaps of over 3.5 eV were 0.8 too high; formation energies were 0.5 eV off for Schottky and Frenkel pairs, nearly all in halides, and a like calculation of neutral oxygen vacancies was 0.8 eV off."}, "notes": ["Where Ni has a partly filled d or f shell, its levels are less sure, since r²SCAN misplaces such a shell.", "The remaining notes are on the crystal's structure and ground state.", "The gap in r²SCAN is typically 20 to 30% too narrow, by our tests."], "caution": "Some of these results are doubtful; see the notes after them.", "structure": {"cell": {"a": 3.957, "c": 38.791}, "sites": [["Zn", "3a", 0, 0, 0], ["Zn", "3a", 0, 0, 0.2482], ["Zn", "3a", 0, 0, 0.4966], ["Zn", "3a", 0, 0, 0.7448], ["Se", "3a", 0, 0, 0.3114], ["Se", "3a", 0, 0, 0.5598], ["Se", "3a", 0, 0, 0.8081], ["S", "3a", 0, 0, 0.0602]], "relaxed_in": "r²SCAN", "starting_structure": "a calculated one from the Alexandria database"}, "values": {"host_band_gap_eV": 2.47, "stable_charges": [1, 0, -1], "transition_levels": [{"charges": "+1/0", "above_valence_band_eV": 0.23, "below_conduction_band_eV": 2.25}, {"charges": "0/-1", "above_valence_band_eV": 1.85, "below_conduction_band_eV": 0.62}], "formation_energy_with_fermi_level_at_valence_band_top_eV": {"+2": 0.84, "+1": 0.2, "0": 0.43, "-1": 2.28, "-2": 5.48}, "formation_energy_with_fermi_level_in_mid_gap_eV": 0.43, "growth_for_these_energies": {"favours_the_defect": "most", "chemical_potentials_from_elements_at_0_K_eV": {"Ni": -0.21, "Zn": -1.21}, "in_equilibrium_with": ["the phases into which the crystal would decompose, in its place", "solid ZnS from the Materials Project", "solid NiS"]}, "unpaired_electrons": {"+1": 3, "0": 2, "-1": 1}, "capture_of_a_carrier": {"charge_before": -1, "captures": "hole", "zero_phonon_line_eV": 1.85, "relaxation_energy_eV": 0.21, "mean_phonon_energy_meV": 22, "huang_rhys_factor": 9.5, "classical_barrier_to_nonradiative_capture_eV": 3.17, "emission_peak_if_radiative_eV": 1.64, "emission_width_at_300_K_eV": 0.25}}, "ground_state": {"method": "r²SCAN", "program": "our DFT code", "energy_above_hull_meV_per_atom": 9, "magnetic_order": "none"}, "notes_on_the_results": {"notes": ["Charges from +2 to −2 were calculated, in a supercell of 56 atoms whose images lie 10.5 Å apart. There, at one mean-value k-point, away from Γ, VASP relaxed 25 defect structures with PBEsol, and then, with r²SCAN, the best at each charge that the defect held. A relaxation stops, often at its first step in the second functional, once it is predicted to gain under 4 meV more in the first or 8 meV in the second, and that gain is counted. One that runs out of steps may have up to 50 meV left. The size correction (after Kumagai and Oba) uses a static permittivity of 9.2 to 9.3 by axis. Of three sites it is on the one that is lowest at a charge of 0, by 0.02 and 0.17 eV in PBEsol. Its other charges were started only there, and on another site its levels may differ. Of the four sites that Zn has, only three were calculated.", "Aligned by the mean electrostatic potential, HSE06's valence-band top lies 0.35 eV below r²SCAN's, and its conduction-band bottom 0.22 eV above r²SCAN's, whose gap is 1.91 eV with the supercell's settings. Unless it is said below, a deep level stays put while those edges move, so its depth changes by that edge's shift.", "At a charge of 0, with two unpaired electrons and 80% of the atoms' spin on one Ni, it has 4 Se at 2.39 to 2.42 Å, where Zn had 4 Se at 2.44 Å. At a charge of −1, with one unpaired electron and 90% of the atoms' spin on one Ni, it has 4 Se at 2.38 Å, where Zn had 4 Se at 2.44 Å. At a charge of +1, with three unpaired electrons and 59% of the atoms' spin on one Ni, it has 4 Se at 2.37 Å, where Zn had 4 Se at 2.44 Å.", "These energies put the crystal 9 meV per atom above its competing phases of other formulas, which is within the functional's error, so it is taken as level with them, which narrows the chemical potentials' range or fixes them.", "At a charge of −1 the defect can capture a hole from the valence-band top, which frees 1.85 eV. The atoms then move, by 2.1 amu^½ Å in mass-weighted distance, and give 0.21 eV to phonons, so the emission peaks at 1.64 eV. Of that relaxation, 0.10 eV is the correction for the cell's size, mostly for the ions' polarisation beyond it. The motion and its forces are only those within the cell. By the forces that set off that motion, the phonons' mean energy is 22 meV, and so the Huang–Rhys factor is 9.5. That makes the band 0.16 eV wide at half its height in the cold, and 0.25 eV at 300 K. The two states' parabolas cross 3.2 eV up, which is the classical barrier to capture without light. Any error in HSE06's gap passes into these energies. Stiff modes rule the phonons' mean energy, so the Huang–Rhys factor is a lower bound. This isn't the light of a transition within Ni's own d or f shells, which wasn't calculated. In our tests in GaN, this method's emission peaks were 0.15 to 0.9 eV too low.", "With the Fermi level less than 0.20 eV below the conduction-band bottom its energy is below zero, so it would form until it had pushed the Fermi level back.", "At a charge of +2, where it isn't stable, the last carriers may be the band's own, which only so small a cell holds near the defect. The level (+1/0) lies inside r²SCAN's own valence band, and would leave the gap if it moved with that edge to HSE06's. An electron that might trap itself beside it wasn't sought. Only the nearest neighbours are listed, so longer bonds may be left out. HSE06 often makes so wide a gap too narrow, by a few tenths of an eV or, in the widest, by over 2 eV, so levels may lie further from one edge or both than is given, and one just inside the true gap may be missed. The edges' error also passes into the formation energies of charged states, and of those with a shallow or localised carrier."]}, "run_times": {"this_property": ["Our DFT code, r²SCAN single point (8 atoms, 64 k-points): 6 s on 4 vCPUs (Intel Xeon Platinum 8488C).", "Our DFT code, HSE06 single point (8 atoms, 64 k-points): 29 s on 16 vCPUs (AMD EPYC).", "Our DFT code, r²SCAN single point with band energies (8 atoms, 121 k-points, bands at 4 k-points): 11 s on 4 vCPUs (Intel Xeon Platinum 8488C).", "Our DFT code, r²SCAN DFPT Γ-point phonons, permittivity and Born charges with their ground state (8 atoms, 100 k-points, further k-points of its own for the field's response): 3.2 min on 4 vCPUs (AMD EPYC 7R32).", "pydefect, finite-size charge corrections, 24 runs: 2 to 3 s each on 4 vCPUs (AMD EPYC), summing to 58 s.", "Its runs, timed or not, include those on the perfect crystal, and any on an element, but not those behind its hull of competing phases."]}}